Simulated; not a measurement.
{"formula": "Ba2PtInO6", "space_group": "R-3m", "property": "core-level shift in X-ray photoemission", "of": {"line": "Pt 4f", "reference": "platinum, in space group 225"}, "method": {"name": "r²SCAN without spin–orbit coupling, with a core electron lifted to the Fermi level on one atom in a supercell of 80 atoms, and the valence electrons relaxed (ΔSCF). Our own script subtracts the reference crystal's result", "program": "VASP 6.6.1", "known_error": "Our only tests on magnets were ten lines of Fe, Co, Ni, NiO, Co₃Sn₂S₂, CuBi₂O₄ and VN (to which r²SCAN gives moments), of which divalent Cu's lay 1.5 eV below the measured one, and the others from 0.7 below to 0.4 above, while in ionic oxides without moments most lines were about 1 eV too high."}, "notes": ["The sites of Pt are numbered as the structure lists them, and a value without a site is the mean over its atoms.", "A positive shift is a higher binding energy than the reference's. The initial-state part is from the level's depth in the ground state, and the screening part is positive where the hole is screened less well than in the reference. Satellites, vibrations and surfaces are left out.", "The level's depth is from the crystal's own cell, and the screening part from two runs of the supercell with the same settings, with the hole and without. There the hole's atom is a species of its own, and the others may have softer PAW files.", "The reference was calculated at its measured structure.", "The remaining notes are on the crystal's structure and ground state.", "Without a U, r²SCAN can turn an insulating oxide or halide with moments into a metal.", "The magnetic orders were compared without spin–orbit coupling, which is strong on Pt, and can change which is lowest.", "r²SCAN can give a metal moments that are too large, or that the real one lacks, and can choose the wrong order."], "caution": "Some of these results are doubtful; see the notes after them.", "structure": {"cell": {"a": 5.875, "c": 29.692}, "sites": [["Ba", "6c", 0, 0, 0.1313], ["Ba", "6c", 0, 0, 0.2854], ["Pt", "3a", 0, 0, 0], ["Pt", "3b", 0, 0, 0.5], ["In", "6c", 0, 0, 0.4074], ["O", "18h", 0.156, 0.844, 0.4587], ["O", "18h", 0.1573, 0.8427, 0.0384]], "relaxed_in": "r²SCAN", "starting_structure": "a calculated one from the Alexandria database"}, "values": {"binding_energy_from_the_fermi_level_eV": 72.85, "binding_energy_shift_eV": 1.78, "initial_state_part_eV": 1.64, "screening_part_eV": 0.15, "binding_energy_from_the_fermi_level_by_site_eV": {"Pt1": 72.98, "Pt2": 72.72}, "binding_energy_shift_by_site_eV": {"Pt1": 1.91, "Pt2": 1.65}, "initial_state_part_by_site_eV": {"Pt1": 1.92, "Pt2": 1.35}, "screening_part_by_site_eV": {"Pt1": -0.01, "Pt2": 0.3}, "counted_from": "the Fermi level", "reference_counted_from": "the Fermi level"}, "ground_state": {"method": "r²SCAN", "program": "our DFT code", "energy_above_hull_meV_per_atom": 35, "magnetic_order": "ferromagnetic"}, "notes_on_the_results": {"notes": ["The spins were started in the crystal's ferromagnetic order. The reference, platinum, is calculated with no moments allowed, so any shift includes what the moments themselves do. The calculated moment on Pt, if it is real, would split the line into a multiplet. That is left out, since the level is averaged over both spins, so a spectrum's tallest peak may lie elsewhere. The hole changes its atom's valence moment from 0.4 to 0.0 μB at Pt1. A real line then has satellites, and this is the energy of its best screened part.", "A magnetic oxide or halide that has no gap here may be a false metal, whose orbitals can rearrange throughout the supercell once the hole lowers the symmetry, and so make the hole too cheap. A cell of 20 atoms gives the same cost within 0.1 eV, which shows no sign of such a rearrangement. It doesn't tell whether the real crystal has a gap.", "The remaining notes are on the crystal's structure and ground state.", "The Pt ions lie on a symmetry axis and, by a rough count from the net moment, may have their d level partly filled. Uniform strains that split it led to no clearly lower state, but no run started from a Jahn–Teller distortion that alternates from ion to ion. So r²SCAN could have missed a gap that needs such a distortion, or an order of the orbitals or charges.", "Spin–orbit coupling takes the ground state's density of states at the Fermi level from 0.48 to 0.33 per eV per atom.", "Spin–orbit coupling takes the ground state's largest spin moment from 0.39 to 0.26 μB."]}, "run_times": {"this_property": ["VASP, r²SCAN ground state with its core levels, 2 runs: 17 s (1 atom, 24×24×24 k-mesh) and 15 min (20 atoms, 338 k-points, spin-polarised) on 16 vCPUs (AMD EPYC).", "VASP, r²SCAN ΔSCF core-level binding energy from a ground state and a core-hole run, 5 runs: from 3.6 min (20 atoms, 108 k-points, spin-polarised) to 63 min (80 atoms, 3×3×3 k-mesh, spin-polarised) on 16 vCPUs, summing to 2.2 h.", "Together these used 39 vCPU-hours.", "Its runs, timed or not, include those on its reference."]}}